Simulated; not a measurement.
{"material": "AuCu on 3C-SiC(001)", "family": "contacts to silicon carbide", "design": {"semiconductor": "3C-SiC", "face": "(001)", "contact": "AuCu"}, "name": "AuCu on 3C-SiC(001)", "semiconductor": "3C-SiC", "semiconductor_face": "(001)", "contact": "AuCu", "contact_structure": "relaxed from COD 9004223", "contact_space_group": "P4/mmm", "spin": "none, so any magnetic order is left out", "terminating_element": null, "segregated_element": null, "method": "Periodic cells of alternating semiconductor and contact, each with two interfaces and its own orientation of the contact, which takes the strain. The learned potential PET-MAD chose each cell's endings and arrangement. Our DFT code then relaxed all but the semiconductor's middle in r²SCAN (PAW, 480 eV). A barrier joins r²SCAN's Fermi level to the bulk's HSE06 band edges through the electrostatic potential in that middle, with spin–orbit coupling in the valence edge. It and the interface energy are means of the cell's two interfaces. The interface energy is against the bulk semiconductor and the strained contact, whose strain energy is the learned potential's, at the chemical potentials given, which are in the middle of any range that is left free, and against the pure element for any added atoms. That with no reservoir has each cell at the potentials that favour it least, of those that the two crystals allow. A relaxation has settled once its forces are under 0.12 eV/Å and the next step promises under 0.03 eV, or once they are under 0.35 eV/Å and two steps have gained under 0.03 eV.", "check_against_measurements": {"summary": "This method failed its comparison with measurements on such contacts. Against 8 published barriers of cleanly laid or reacted contacts on bare 6H-SiC, it was 0.39 eV off (root mean square), and 0.18 eV too high on average. Seven more, on oxygen-covered 3C-SiC, were 0.71 eV too low. Over all 15, the difference between two contacts was 0.51 eV off, which is worse than the 0.41 eV of predicting none, and had the right sign in only 12 of 23 pairs that differ by 0.2 eV or more. Most compounds, and interface energies, are unchecked. The calculated gaps are 0.11 to 0.14 eV under the measured ones in Hara's thesis (Kyoto University). So these values are this method's, and aren't known to be a real contact's.", "properties": {}}, "notes": ["with one cell, the barrier is that of the arrangement found, and another search could give a different one", "every interface is clean and at 0 K; the search lets the outer 3 to 4 Å of each crystal mix, which for a reactive metal can take up most or all of the contact, as that may be only 11 Å thick", "the search is short and can miss the lowest arrangement, and the barriers have no image lowering or band bending", "the k-mesh is shifted to leave out the zone's centre, so states at a band's very edge aren't sampled; a negative barrier means that the Fermi level lies in the band, and its size is rough", "VASP supplied the band edges' small steps from the k-mesh to the true extrema, and the spin–orbit shift"], "electron_barrier_eV": 0.13, "hole_barrier_eV": 2.09, "hse06_band_gap_eV": 2.22, "interface_energy_J_per_m2": 0.84, "interface_energy_with_no_reservoir_J_per_m2": 1.19, "values_are": "means over the cells", "cells_without_a_result": 0, "barrier_standard_error_eV": 0.27, "barrier_standard_error_is": "from the 0.27 eV by which such a contact's cells usually scatter", "chemical_potentials_against_the_elements_eV": {"Si": -0.36, "C": -0.36, "Au": -0.06, "Cu": -0.06}, "cells": [{"contact_face": "(001)", "contact_strains_percent": [6.7, 6.7], "area_angstrom2": 37.9, "formula": "C36Au20Cu16Si40", "electron_barrier_eV": 0.13, "hole_barrier_eV": 2.09, "interface_energy_J_per_m2": 0.84, "k_mesh": [4, 4, 1], "largest_force_eV_per_angstrom": 0.08, "relaxation_settled": true, "thickest_mixed_layer_angstrom": 0.0, "contact_atoms": 36, "contact_atoms_over_3.6_angstrom_from_the_semiconductors": 28, "structure_from_the_learned_potential": {"lattice_angstrom": [[6.157, 0.0, 0.0], [0.0, 6.157, 0.0], [0.007, -0.007, 35.609]], "species": ["Au", "Au", "Au", "Au", "Cu", "Cu", "Cu", "Cu", "Au", "Au", "Au", "Au", "Si", "Si", "Si", "Si", "C", "C", "C", "C", "Si", "Si", "Si", "Si", "C", "C", "C", "C", "Si", "Si", "Si", "Si", "C", "C", "C", "C", "Si", "Si", "Si", "Si", "C", "C", "C", "C", "Si", "Si", "Si", "Si", "C", "C", "C", "C", "Si", "Si", "Si", "Si", "C", "C", "C", "C", "Si", "Si", "Si", "Si", "C", "C", "C", "C", "Si", "Si", "Si", "Si", "C", "C", "C", "C", "Si", "Si", "Si", "Si", "C", "C", "C", "C", "Si", "Si", "Si", "Si", "Au", "Au", "Au", "Au", "Cu", "Cu", "Cu", "Cu", "Au", "Au", "Au", "Au", "Cu", "Cu", "Cu", "Cu", "Au", "Au", "Au", "Au", "Cu", "Cu", "Cu", "Cu"], "cartesian_positions_angstrom": [[0.001, 1.538, -15.293], [3.08, 1.538, -15.293], [0.001, 4.617, -15.293], [3.08, 4.617, -15.293], [4.619, 6.156, -13.804], [1.54, 3.077, -13.804], [1.54, 6.156, -13.804], [4.619, 3.077, -13.804], [3.081, 4.62, -12.22], [0.002, 4.62, -12.22], [3.081, 1.541, -12.22], [0.002, 1.541, -12.22], [4.618, 4.623, -10.354], [1.54, 1.544, -10.354], [4.618, 1.545, -10.354], [1.54, 4.624, -10.354], [4.616, 6.162, -9.266], [1.538, 6.162, -9.265], [1.538, 3.084, -9.266], [4.616, 3.084, -9.265], [6.156, 0.004, -8.17], [3.078, 0.004, -8.169], [6.157, 3.083, -8.17], [3.078, 3.082, -8.169], [-0.0, 4.621, -7.087], [-0.0, 1.543, -7.089], [3.078, 1.543, -7.086], [3.078, 4.621, -7.088], [1.538, 1.542, -5.988], [4.619, 1.541, -5.988], [1.539, 4.62, -5.988], [4.618, 4.62, -5.988], [1.539, 0.002, -4.904], [1.539, 3.08, -4.904], [4.617, 0.002, -4.904], [4.617, 3.08, -4.904], [3.079, 3.079, -3.81], [3.079, 0.0, -3.81], [6.157, 3.079, -3.81], [6.157, 0.0, -3.81], [3.079, 4.618, -2.721], [3.079, 1.539, -2.721], [6.157, 4.618, -2.721], [6.157, 1.539, -2.721], [4.618, 1.539, -1.633], [4.618, 4.618, -1.633], [1.539, 1.539, -1.633], [1.539, 4.618, -1.633], [4.618, 3.079, -0.544], [4.618, 0.0, -0.544], [1.539, 3.079, -0.544], [1.539, 0.0, -0.544], [0.0, 0.0, 0.544], [0.0, 3.079, 0.544], [3.079, 0.0, 0.544], [3.079, 3.079, 0.544], [0.0, 1.539, 1.633], [0.0, 4.618, 1.633], [3.079, 1.539, 1.633], [3.079, 4.618, 1.633], [1.539, 4.618, 2.721], [1.539, 1.539, 2.721], [4.618, 4.618, 2.721], [4.618, 1.539, 2.721], [1.539, 0.0, 3.81], [1.539, 3.079, 3.81], [4.618, 0.0, 3.81], [4.618, 3.079, 3.81], [3.079, 3.076, 4.895], [3.079, -0.002, 4.895], [6.158, 3.076, 4.895], [6.157, -0.002, 4.895], [6.157, 4.616, 5.993], [3.079, 4.615, 5.993], [6.157, 1.536, 5.994], [3.079, 1.537, 5.993], [4.618, 4.614, 7.075], [1.54, 4.614, 7.075], [1.54, 1.536, 7.075], [4.618, 1.536, 7.076], [4.618, 3.075, 8.172], [1.54, 3.075, 8.172], [4.619, -0.004, 8.172], [1.54, -0.004, 8.171], [6.159, 3.073, 9.258], [3.08, 6.152, 9.258], [3.08, 3.073, 9.258], [6.159, 6.152, 9.258], [3.086, 4.611, 11.122], [0.008, 4.611, 11.122], [0.008, 1.532, 11.122], [3.086, 1.532, 11.122], [1.547, 6.15, 12.708], [4.625, 3.071, 12.708], [1.547, 3.071, 12.708], [4.626, 6.15, 12.708], [3.087, 1.532, 14.198], [0.008, 1.532, 14.198], [3.087, 4.611, 14.198], [0.008, 4.61, 14.198], [1.546, 6.15, 15.732], [1.547, 3.071, 15.732], [4.625, 6.15, 15.732], [4.625, 3.071, 15.732], [3.086, 1.532, 17.257], [3.086, 4.611, 17.257], [0.008, 1.532, 17.257], [0.008, 4.61, 17.257], [1.546, 6.149, 18.783], [1.546, 3.071, 18.783], [4.625, 6.149, 18.783], [4.625, 3.071, 18.783]]}, "structure_relaxed_in_r2scan": {"lattice_angstrom": [[6.157, 0.0, 0.0], [0.0, 6.157, 0.0], [0.006, -0.007, 35.936]], "species": ["Au", "Au", "Au", "Au", "Cu", "Cu", "Cu", "Cu", "Au", "Au", "Au", "Au", "Si", "Si", "Si", "Si", "C", "C", "C", "C", "Si", "Si", "Si", "Si", "C", "C", "C", "C", "Si", "Si", "Si", "Si", "C", "C", "C", "C", "Si", "Si", "Si", "Si", "C", "C", "C", "C", "Si", "Si", "Si", "Si", "C", "C", "C", "C", "Si", "Si", "Si", "Si", "C", "C", "C", "C", "Si", "Si", "Si", "Si", "C", "C", "C", "C", "Si", "Si", "Si", "Si", "C", "C", "C", "C", "Si", "Si", "Si", "Si", "C", "C", "C", "C", "Si", "Si", "Si", "Si", "Au", "Au", "Au", "Au", "Cu", "Cu", "Cu", "Cu", "Au", "Au", "Au", "Au", "Cu", "Cu", "Cu", "Cu", "Au", "Au", "Au", "Au", "Cu", "Cu", "Cu", "Cu"], "cartesian_positions_angstrom": [[0.001, 1.539, -15.359], [3.079, 1.539, -15.359], [0.001, 4.618, -15.358], [3.079, 4.618, -15.358], [4.619, 6.157, -13.816], [1.54, 3.078, -13.816], [1.54, 6.157, -13.816], [4.618, 3.078, -13.816], [3.079, 4.618, -12.214], [0.0, 4.618, -12.213], [3.079, 1.54, -12.214], [0.0, 1.54, -12.213], [4.618, 4.618, -10.339], [1.54, 1.54, -10.339], [4.618, 1.54, -10.339], [1.54, 4.618, -10.339], [4.618, 6.158, -9.26], [1.539, 6.158, -9.26], [1.539, 3.079, -9.26], [4.618, 3.079, -9.26], [6.157, 0.001, -8.172], [3.078, 0.001, -8.173], [6.157, 3.08, -8.172], [3.079, 3.079, -8.173], [-0.0, 4.618, -7.078], [-0.0, 1.54, -7.079], [3.078, 1.54, -7.08], [3.078, 4.619, -7.08], [1.539, 1.54, -5.99], [4.617, 1.54, -5.99], [1.54, 4.618, -5.989], [4.617, 4.618, -5.99], [1.539, 0.0, -4.899], [1.539, 3.079, -4.899], [4.618, 0.0, -4.899], [4.618, 3.079, -4.898], [3.079, 3.079, -3.81], [3.079, 0.0, -3.81], [6.157, 3.079, -3.81], [6.157, 0.0, -3.81], [3.079, 4.618, -2.721], [3.079, 1.539, -2.721], [6.157, 4.618, -2.721], [6.157, 1.539, -2.721], [4.618, 1.539, -1.633], [4.618, 4.618, -1.633], [1.539, 1.539, -1.633], [1.539, 4.618, -1.633], [4.618, 3.079, -0.544], [4.618, 0.0, -0.544], [1.539, 3.079, -0.544], [1.539, 0.0, -0.544], [0.0, 0.0, 0.544], [0.0, 3.079, 0.544], [3.079, 0.0, 0.544], [3.079, 3.079, 0.544], [0.0, 1.539, 1.633], [0.0, 4.618, 1.633], [3.079, 1.539, 1.633], [3.079, 4.618, 1.633], [1.539, 4.618, 2.721], [1.539, 1.539, 2.721], [4.618, 4.618, 2.721], [4.618, 1.539, 2.721], [1.539, 0.0, 3.81], [1.539, 3.079, 3.81], [4.618, 0.0, 3.81], [4.618, 3.079, 3.81], [3.079, 3.078, 4.897], [3.079, -0.001, 4.897], [6.157, 3.078, 4.897], [6.157, -0.001, 4.897], [6.158, 4.617, 5.984], [3.08, 4.617, 5.984], [6.158, 1.538, 5.983], [3.08, 1.538, 5.983], [4.619, 4.616, 7.075], [1.54, 4.616, 7.075], [1.54, 1.537, 7.074], [4.619, 1.537, 7.074], [4.619, 3.076, 8.158], [1.54, 3.076, 8.158], [4.619, -0.002, 8.158], [1.54, -0.002, 8.158], [6.158, 3.075, 9.234], [3.08, 6.154, 9.234], [3.08, 3.075, 9.234], [6.158, 6.154, 9.234], [3.082, 4.614, 11.101], [0.004, 4.614, 11.101], [0.004, 1.535, 11.101], [3.082, 1.535, 11.101], [1.544, 6.152, 12.685], [4.622, 3.074, 12.685], [1.544, 3.074, 12.685], [4.622, 6.152, 12.685], [3.084, 1.534, 14.208], [0.005, 1.534, 14.208], [3.084, 4.612, 14.208], [0.005, 4.612, 14.208], [1.545, 6.151, 15.813], [1.545, 3.072, 15.813], [4.624, 6.151, 15.813], [4.624, 3.072, 15.813], [3.085, 1.532, 17.376], [3.085, 4.611, 17.375], [0.006, 1.532, 17.375], [0.006, 4.611, 17.375], [1.546, 6.15, 18.942], [1.546, 3.072, 18.942], [4.624, 6.15, 18.942], [4.624, 3.072, 18.942]]}}], "notes_on_the_results": {"notes": ["the search could add or remove atoms at the chemical potentials given, as if from a reservoir, and the interface energy includes what that gained; had the two crystals been their only source, with pure elements left over, the same cells would give 1.19 J/m², or less if those elements reacted in turn"]}, "run_times": ["structure search with the learned potential PET-MAD, 5 runs (111 to 231 atoms): 617 to 1,617 s each on 16 vCPUs (AMD EPYC, Intel Xeon).", "r²SCAN relaxation in our DFT code (112 atoms): 51 s on 16 vCPUs (AMD EPYC).", "r²SCAN single point in our DFT code (112 atoms): 279 s on 16 vCPUs (Intel Xeon)."]}